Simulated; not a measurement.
{"formula": "Al3O3(PO4)", "space_group": "R3m", "property": "Seebeck coefficient against doping and temperature", "of": {"carriers": "electrons"}, "method": {"name": "Boltzmann equation at a constant relaxation time, on r²SCAN's bands with spin–orbit coupling", "program": "The DFT code and BoltzTraP2 26.3.1", "known_error": "In our only tests with gaps over 1 eV in r²SCAN, on three oxides and TiCoSb, whose gaps reach 2.2 eV, it fell short of all 14 measured coefficients, typically by a third."}, "notes": ["BoltzTraP2 interpolated the bands from 155 k-points that symmetry leaves distinct, and misses further points near the edges by about 2 meV.", "Each mass is that of one parabolic band with as many electrons and the same conductivity or Seebeck coefficient.", "The values without an axis are for grains of all orientations side by side.", "While one sign of carrier conducts, the coefficient depends on how the relaxation time changes with energy, and not on its length. The second set of values has scattering in proportion to the density of states, which in doped crystals missed measurements by more, nearly always falling short, and sometimes had the wrong sign.", "The highest power factor is sought among the dopings of 10¹⁷ to 10²¹ per cm³ that give the coefficient the carriers' own sign, and leave the Fermi level within 0.5 eV of the gap.", "Doping only moves the Fermi level in the static crystal's bands, which is crude at 10²¹ per cm³. Phonon drag and polarons are left out, and whether the crystal can be so doped or so heated isn't calculated.", "The remaining notes are on the crystal's structure and ground state.", "The gap in r²SCAN is typically 20 to 30% too narrow, by our tests."], "caution": "Some of these results are doubtful; see the notes after them.", "structure": {"cell": {"a": 7.701, "c": 6.509}, "sites": [["Al", "9b", 0.1272, 0.8728, 0], ["P", "3a", 0, 0, 0.5832], ["O", "3a", 0, 0, 0.8266], ["O", "9b", 0.2063, 0.7937, 0.7723], ["O", "9b", 0.2245, 0.7755, 0.188]], "relaxed_in": "r²SCAN", "starting_structure": "a calculated one, made by putting other elements into a structure from the Materials Project or the Crystallography Open Database and relaxing it with the learned potential PET-OMat"}, "values": {"net_doping_per_cm3": [1e+18, 1e+19, 1e+20, 1e+21], "seebeck_coefficient_microvolt_per_K": {"300 K": [-387, -198, -60, null], "600 K": [-477, -282, -112, null], "900 K": [-530, -334, -152, null]}, "seebeck_coefficient_with_scattering_by_density_of_states_microvolt_per_K": {"300 K": [-338, -156, -39, null], "600 K": [-429, -236, -78, null], "900 K": [-481, -286, -112, null]}, "seebeck_coefficient_by_axis_microvolt_per_K": {"a": {"300 K": [-387, -198, -60, null], "600 K": [-477, -282, -112, null], "900 K": [-530, -334, -152, null]}, "c": {"300 K": [-387, -198, -60, null], "600 K": [-477, -282, -112, null], "900 K": [-530, -334, -152, null]}}, "conductivity_over_relaxation_time_1e18_per_ohm_m_s": {"300 K": [0.064, 0.63, 6.1, null], "600 K": [0.062, 0.62, 6.0, null], "900 K": [0.061, 0.61, 5.9, null]}, "conductivity_over_relaxation_time_by_axis_1e18_per_ohm_m_s": {"a": {"300 K": [0.064, 0.63, 6.1, null], "600 K": [0.062, 0.62, 6.0, null], "900 K": [0.061, 0.61, 5.9, null]}, "c": {"300 K": [0.064, 0.63, 6.1, null], "600 K": [0.062, 0.62, 6.0, null], "900 K": [0.061, 0.61, 5.9, null]}}, "fermi_level_above_the_conduction_band_bottom_eV": {"300 K": [-0.05, 0.02, 0.17, null], "600 K": [-0.16, -0.03, 0.16, null], "900 K": [-0.28, -0.1, 0.14, null]}, "conductivity_mass_in_electron_masses": {"300 K": [0.44, 0.45, 0.46, null], "600 K": [0.45, 0.45, 0.47, null], "900 K": [0.46, 0.46, 0.48, null]}, "seebeck_mass_in_electron_masses": {"300 K": [0.44, 0.44, 0.44, null], "600 K": [0.44, 0.44, 0.45, null], "900 K": [0.44, 0.44, 0.45, null]}, "highest_power_factor_over_relaxation_time_1e10_W_per_m_K2_s": {"300 K": 2.8, "600 K": 7.7, "900 K": 14}, "doping_at_that_power_factor_per_cm3": {"300 K": 3e+19, "600 K": 7e+19, "900 K": 1e+20}, "seebeck_coefficient_at_that_power_factor_microvolt_per_K": {"300 K": -130, "600 K": -131, "900 K": -134}, "gap_of_these_bands_eV": 6.28}, "ground_state": {"method": "r²SCAN", "program": "dft", "energy_above_hull_meV_per_atom": 18, "magnetic_order": "none"}, "notes_on_the_results": {"notes": ["The bands have a gap of 6.28 eV, against a gap of 6.28 eV without spin–orbit coupling.", "Within 0.3 eV of their bottom, the conduction bands have minima at Γ (one valley).", "A null Seebeck coefficient at one doping is where the Fermi level would lie over 0.5 eV beyond the gap, which wasn't calculated."]}, "run_times": {"this_property": ["r²SCAN+SOC single point with band energies, 3 runs (11 atoms, 100 k-points): from 6 s (bands at 22 k-points) to 10 s (bands at 121 k-points) on 16 vCPUs (AMD EPYC), summing to 25 s.", "BoltzTraP2, band interpolation and Boltzmann transport (11 atoms, 14 bands, 155 irreducible k-points): 7 s on 4 vCPUs (Intel Xeon).", "BoltzTraP2, band interpolation and search for valleys (11 atoms, 14 bands, 155 irreducible k-points): 3 s on 4 vCPUs (Intel Xeon).", "Together these used 7.3 vCPU-minutes."]}}